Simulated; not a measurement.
{"material": "amorphous W₅₃Y₄₇", "nominal_atomic_percent": {"W": 53.0, "Y": 47.0}, "how_its_cells_were_made": "The learned potential PET-MAD-S 1.6 cooled 6 melts of about 100 atoms (starting temperature 2400 to 2700 K) at 19 to 21 K/ps, with its pressure corrected to DFT's, to 45% of their starting temperature, and then to 300 K in a few ps. VASP, in r²SCAN at one k-point, without spin, then relaxed each glass's atoms and volume at 0 K. So fast a quench leaves more disorder than a real glass has, and the composition may really crystallise or unmix.", "caution": "Some of these results are doubtful; see the notes after them.", "cells": 6, "density": {"method": "The volume that VASP's r²SCAN gave after the learned potential's quench.", "known_error": "Against 31 measured amorphous metals it was 3% high on average, and its root-mean-square error in a change was 9%.", "g_per_cm3": 9.76}, "resistivity": {"method": "Calculated by the Kubo–Greenwood formula, in r²SCAN without spin, by our plane-wave PAW DFT code, at 500 eV on a shifted 3×3×3 mesh. The formula's delta function is broadened to a half-width of 0.1 eV at 1/e of its height. The cells' conductivities are averaged over the axes and then over the cells. The structure is VASP's relaxed one, with no thermal motion, so the temperature enters only by the Fermi function. Spin–orbit coupling, localisation beyond the cell, and a real sample's impurities, voids and surfaces are left out.", "known_error": "It narrowly missed our bar on 93 measured amorphous metals with under 40% of Mn, Fe and Co. It was about 10% low on average, and the root-mean-square error of the logarithm was 26% (32% among films), against 53% for one constant. By a split made afterwards, the 71 that are based on transition metals give 21% against 28%, with 83% of clearly different pairs in the right order, where our bar is 85%. All ten that measure over 300 µΩ cm came out at 0.4 to 0.7 of that. Only one of the 93 held nitrogen, and none was a boride or phosphide of an early transition metal.", "numerical_tests": "In tests on other cells, a 4×4×4 mesh moved seven resistivities by −2 to +7%. In PBEsol, 200 atoms moved three glasses' by about 1%, and raised a better conductor's by 19%. Our own sum on VASP's matrix elements agreed within 3% in three cells, in r²SCAN and PBEsol.", "cautions": ["Some of these results are doubtful; see the notes after them."], "at_300_k_microohm_cm": 199.0, "its_standard_error_over_the_cells": 3.0, "by_cell_microohm_cm": {"1": 189.0, "2": 200.0, "3": 199.0, "4": 207.0, "5": 193.0, "6": 208.0}, "at_other_broadenings_microohm_cm": {"0.05 eV": 204.0, "0.2 eV": 194.0, "0.4 eV": 185.0}, "notes_on_the_results": {"cautions": ["In cells 1, 2, 3 and 4, the program found no broadening at which the conductivity is level at 300 K.", "Among the checked alloys that were calculated at 100 to 200 µΩ cm, one constant did as well as this method (22%), so a small difference from another such alloy may not be real."]}}, "thermal_conductivity": {"method": "The electrons' part is from the same Kubo–Greenwood sums, in r²SCAN without spin, by our plane-wave PAW DFT code. The vibrations' part is by the harmonic theory of Allen and Feldman, in r²SCAN without spin, by our plane-wave PAW DFT code. That relaxed the atoms of cells 1 and 2 again, and found the force constants by perturbation theory, at 500 eV and Γ with the levels smeared by 0.2 eV. They were interpolated to 4×4×4 wavevectors, and the theory's delta function was given a standard deviation of 0.4 meV. The structure is frozen at every temperature. Anharmonicity and the long free paths of sound waves are left out.", "known_error": "It failed our check on 17 totals from laboratories, with a root-mean-square error of the logarithm of 44%, against 42% for a guess from one resistivity for all. Without one paper's three Fe–Sn films, whose values are indirect, those are 27 and 39%. By a split made afterwards, the seven non-magnetic ones, all bulk glasses of Zr or Pd, give 9 and 15%, but are too few to judge by. The electrons' part has the resistivity's error. In five non-magnetic glasses the vibrations' part was 0.4 to 0.8 of what the measured total leaves after the Wiedemann–Franz law. Only room temperature was compared.", "total_at_300_k_w_per_m_k": 4.11, "electrons_part_at_300_k_w_per_m_k": 3.69, "their_lorenz_number_v2_per_k2": 2.45e-08, "vibrations_part_at_300_k_w_per_m_k": 0.41, "total_by_temperature_w_per_m_k": {"100 K": 1.58, "150 K": 2.22, "200 K": 2.85, "250 K": 3.48, "300 K": 4.11, "400 K": 5.38, "500 K": 6.66, "600 K": 7.97}}, "thermopower": {"method": "The same Kubo–Greenwood sums, in r²SCAN without spin, by our plane-wave PAW DFT code.", "known_error": "It isn't converged in the mesh or the broadening, and halving or doubling that flipped its sign in about a third of 270 alloys. In three papers' nine glasses, eight of them based on Ca or Ga, its sign was right, and its root-mean-square error was 4 µV/K, against 6 for guessing zero. It didn't follow their changes with composition.", "at_300_k_microvolt_per_k": 2.5, "its_standard_error_over_the_cells": 1.0, "at_other_broadenings_microvolt_per_k": {"0.05 eV": 2.4, "0.2 eV": 2.2}}, "density_of_states": {"method": "Our sums over the same levels, in r²SCAN without spin, by our plane-wave PAW DFT code, each broadened by exp(−x²/s²) with s = 0.15 eV, and counting both spins.", "known_error": "It wasn't checked against measurements. A measured Sommerfeld coefficient is larger than the bare one, by the electrons' coupling to vibrations and spins.", "at_the_fermi_level_per_ev_and_atom": 0.94, "bare_sommerfeld_coefficient_mj_per_k2_and_mole_of_atoms": 2.2, "by_depth_below_the_fermi_level_per_ev_and_atom": {"0.5 eV": 1.09, "1 eV": 1.13, "1.5 eV": 1.13, "2 eV": 1.05, "2.5 eV": 1.0, "3 eV": 0.84, "3.5 eV": 0.69, "4 eV": 0.54, "4.5 eV": 0.42, "5 eV": 0.31, "5.5 eV": 0.17, "6 eV": 0.11, "6.5 eV": 0.07, "7 eV": 0.06, "7.5 eV": 0.03, "8 eV": 0.03}}, "thermodynamics": {"method": "Our harmonic sums over the modes of cells 1 and 2, in r²SCAN without spin, by our plane-wave PAW DFT code, at constant volume and with no part for electrons or spins.", "known_error": "They weren't checked against measurements. They leave out anharmonicity, expansion, the glass transition and the configurational entropy.", "heat_capacity_j_per_g_k": {"100 K": 0.138, "150 K": 0.159, "200 K": 0.167, "250 K": 0.171, "300 K": 0.174, "400 K": 0.176, "500 K": 0.177, "600 K": 0.178}, "vibrational_entropy_at_300_k_j_per_k_and_mole_of_atoms": 41.7, "zero_point_energy_mev_per_atom": 22.4}, "notes_on_the_results": {"caution": ["Some or all of this alloy's cells have partly unmixed, into domains about as wide as a cell. So the values can depend on the cell's size, and needn't be a uniform glass's."]}, "run_times": ["r²SCAN ground state and Kubo–Greenwood sums in our DFT code, 6 runs (98 to 102 atoms): 377 to 451 s each on 16 vCPUs (AMD EPYC).", "r²SCAN relaxation, perturbation theory and Allen–Feldman sums in our DFT code, 2 runs (98 to 102 atoms): 3,608 to 4,643 s each on 16 vCPUs (AMD EPYC)."]}